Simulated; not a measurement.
{"series": "Zn in the voids of amorphous equal alloys of Ta", "what_changes": "the other metal", "about": "These values are gathered from the members' own records, and the series may have further members that aren't given here. A pair of members is compared in the methods that have both. The methods disagree on it if two put it in opposite orders, each by more than any stated margin, and it's otherwise too close to tell if one is within that margin. Signs are counted likewise. A percentage is null where the mean size is within the margin. Agreement between methods doesn't show that they're right.", "quantities": [{"quantity": "the mean solution energy of an extra atom that was put into a void, against its element, in eV", "methods_and_checks": ["Plane-wave PAW DFT, on paths that a learned potential proposed, in cells of 100 to 120 atoms that learned potentials quenched. The other methods are single points on them, and PBEsol's and RPBE's are scaled to their own volumes. This missed its check. In 16 scored cases in glasses of metals alone, the main method's mean barrier was on average 48% from the measured activation energy of diffusion (Hahn et al., 1987; Dörner and Mehrer, 1991; Sharma et al., 1994; Faupel et al., 2003; Rigoni et al., 2024), and too low in all, where our mark was 20%. So these single hops' barriers and rates shouldn't be taken for those of long-range diffusion. Changes between guests in one glass were off by a mean of 0.18 eV, or 65% of their measured size, and 8 of the 8 over 0.3 eV had the right sign. Ag's mean barrier in CuZr was 32% over a doubtful measurement that we had set aside beforehand. No solution energy was checked. Sites differ, so in nitrides and carbides a case's mean solution energy has a standard error of about 0.24 eV (34% of its typical size), and its mean barrier one of 0.23 eV (18%). In other hosts those are 0.16 eV (26%) and 0.18 eV (16%)."], "members": [{"member": "amorphous Co₅₀Ta₅₀"}, {"member": "amorphous Ni₅₀Ta₅₀", "note": "In 4 of 6 places it took a host atom's site.", "r²SCAN": 0.68, "PBEsol": 0.67, "RPBE": 0.75}, {"member": "amorphous Cu₅₀Ta₅₀", "note": "In 2 of 6 places it took a host atom's site.", "PBEsol": 0.31, "RPBE": 0.38}, {"member": "amorphous Ru₅₀Ta₅₀", "note": "In 1 of 6 places it took a host atom's site.", "r²SCAN": 0.27, "PBEsol": 0.28, "RPBE": 0.37}]}, {"quantity": "the mean barrier of the lowest single hop that was found from where it came to rest, in eV", "methods_and_checks": ["Plane-wave PAW DFT, on paths that a learned potential proposed, in cells of 100 to 120 atoms that learned potentials quenched. The other methods are single points on them, and PBEsol's and RPBE's are scaled to their own volumes. This missed its check. In 16 scored cases in glasses of metals alone, the main method's mean barrier was on average 48% from the measured activation energy of diffusion (Hahn et al., 1987; Dörner and Mehrer, 1991; Sharma et al., 1994; Faupel et al., 2003; Rigoni et al., 2024), and too low in all, where our mark was 20%. So these single hops' barriers and rates shouldn't be taken for those of long-range diffusion. Changes between guests in one glass were off by a mean of 0.18 eV, or 65% of their measured size, and 8 of the 8 over 0.3 eV had the right sign. Ag's mean barrier in CuZr was 32% over a doubtful measurement that we had set aside beforehand. No solution energy was checked. Sites differ, so in nitrides and carbides a case's mean solution energy has a standard error of about 0.24 eV (34% of its typical size), and its mean barrier one of 0.23 eV (18%). In other hosts those are 0.16 eV (26%) and 0.18 eV (16%)."], "members": [{"member": "amorphous Co₅₀Ta₅₀"}, {"member": "amorphous Ni₅₀Ta₅₀", "note": "In 4 of 6 places it took a host atom's site.", "r²SCAN": 1.12, "PBEsol": 1.11, "RPBE": 1.02}, {"member": "amorphous Cu₅₀Ta₅₀", "note": "In 2 of 6 places it took a host atom's site.", "r²SCAN": 0.87, "PBEsol": 0.86, "RPBE": 0.77}, {"member": "amorphous Ru₅₀Ta₅₀", "note": "In 1 of 6 places it took a host atom's site.", "r²SCAN": 1.16, "PBEsol": 1.13, "RPBE": 1.03}]}, {"quantity": "the mean energy at that hop's top, against the guest's element, in eV", "methods_and_checks": ["Plane-wave PAW DFT, on paths that a learned potential proposed, in cells of 100 to 120 atoms that learned potentials quenched. The other methods are single points on them, and PBEsol's and RPBE's are scaled to their own volumes. This missed its check. In 16 scored cases in glasses of metals alone, the main method's mean barrier was on average 48% from the measured activation energy of diffusion (Hahn et al., 1987; Dörner and Mehrer, 1991; Sharma et al., 1994; Faupel et al., 2003; Rigoni et al., 2024), and too low in all, where our mark was 20%. So these single hops' barriers and rates shouldn't be taken for those of long-range diffusion. Changes between guests in one glass were off by a mean of 0.18 eV, or 65% of their measured size, and 8 of the 8 over 0.3 eV had the right sign. Ag's mean barrier in CuZr was 32% over a doubtful measurement that we had set aside beforehand. No solution energy was checked. Sites differ, so in nitrides and carbides a case's mean solution energy has a standard error of about 0.24 eV (34% of its typical size), and its mean barrier one of 0.23 eV (18%). In other hosts those are 0.16 eV (26%) and 0.18 eV (16%)."], "members": [{"member": "amorphous Co₅₀Ta₅₀"}, {"member": "amorphous Ni₅₀Ta₅₀", "note": "In 4 of 6 places it took a host atom's site.", "r²SCAN": 1.8, "PBEsol": 1.78, "RPBE": 1.77}, {"member": "amorphous Cu₅₀Ta₅₀", "note": "In 2 of 6 places it took a host atom's site.", "r²SCAN": 1.17, "PBEsol": 1.17, "RPBE": 1.15}, {"member": "amorphous Ru₅₀Ta₅₀", "note": "In 1 of 6 places it took a host atom's site.", "r²SCAN": 1.43, "PBEsol": 1.41, "RPBE": 1.39}]}]}